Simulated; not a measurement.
{"material": "HfGe on AlN(0001)", "family": "contacts to nitride semiconductors", "design": {"semiconductor": "AlN", "face": "(0001)", "contact": "HfGe"}, "name": "HfGe on AlN(0001)", "semiconductor": "AlN", "semiconductor_face": "(0001)", "contact": "HfGe", "contact_structure": "FeB type", "contact_space_group": "Pnma", "spin": "none, so any magnetic order is left out", "terminating_element": null, "segregated_element": null, "method": "Periodic cells of alternating semiconductor and contact, each with two interfaces and its own orientation of the contact, which takes the strain. The learned potential PET-MAD chose each cell's endings and arrangement. Our DFT code then relaxed all but the semiconductor's middle in r²SCAN (PAW, 480 eV). A barrier joins r²SCAN's Fermi level to the bulk's HSE06 band edges through the electrostatic potential in that middle, with spin–orbit coupling in the valence edge. It is the named face's, and the interface energy is the mean of that face's and the opposite one's. The interface energy is against the bulk semiconductor and the strained contact, whose strain energy is the learned potential's, at the chemical potentials given, which are in the middle of any range that is left free, and against the pure element for any added atoms. That with no reservoir has each cell at the potentials that favour it least, of those that the two crystals allow. A relaxation has settled once its forces are under 0.12 eV/Å and the next step promises under 0.03 eV, or once they are under 0.35 eV/Å and two steps have gained under 0.03 eV.", "check_against_measurements": {"summary": "This method failed its comparison with measurements on such contacts. Against published electron barriers of 13 contacts on GaN and AlN, it was 1.16 eV off (root mean square), though studies of n-type and p-type layers differ by more than that among themselves. Within one study, the difference between two contacts was 1.00 eV off, which is worse than the 0.42 eV of predicting none. AlGaN₂, BN, most compounds and interface energies are unchecked. That comparison came before the search was made to favour stoichiometric faces, and a rerun of most of its cases was still worse than predicting none. The calculated gaps of GaN and AlN are 3.15 and 5.61 eV, against a measured 3.43 (Liu et al., MRS Proceedings) and 6.02 (Physical Review B 82, 075208, 2010). So these values are this method's, and aren't known to be a real contact's.", "properties": {}}, "notes": ["on this polar face the barrier is rough, as the potential's slope in the semiconductor's middle is followed in a straight line to the face", "every interface is clean and at 0 K; the search lets the outer 3 to 4 Å of each crystal mix, which for a reactive metal can take up most or all of the contact, as that may be only 11 Å thick", "the search is short and can miss the lowest arrangement, and the barriers have no image lowering or band bending", "the k-mesh is shifted to leave out the zone's centre, so states at a band's very edge aren't sampled; a negative barrier means that the Fermi level lies in the band, and its size is rough", "VASP supplied the band edges' small steps from the k-mesh to the true extrema, and the spin–orbit shift", "in choosing the cells, any more or less N than a stoichiometric face has was priced at whichever end of the semiconductor's range of chemical potentials favours it least", "the search could add or remove outer atoms, so the element that meets the contact needn't be the one that usually ends this face"], "electron_barrier_eV": 2.44, "hole_barrier_eV": 3.16, "hse06_band_gap_eV": 5.61, "interface_energy_J_per_m2": 2.15, "interface_energy_with_no_reservoir_J_per_m2": 2.29, "values_are": "means over the cells", "cells_without_a_result": 0, "barrier_standard_error_eV": 0.19, "barrier_standard_error_is": "from the 0.27 eV by which such a contact's cells usually scatter", "chemical_potentials_against_the_elements_eV": {"Al": -1.63, "N": -1.63, "Hf": -0.69, "Ge": -0.69}, "cells": [{"contact_face": "(100)", "contact_strains_percent": [5.9, 0.9], "area_angstrom2": 66.8, "formula": "Al72Ge30Hf29N72", "electron_barrier_eV": 2.57, "hole_barrier_eV": 3.04, "interface_energy_J_per_m2": 2.08, "rough_electron_barrier_at_the_opposite_face_eV": 2.19, "k_mesh": [6, 2, 1], "largest_force_eV_per_angstrom": 0.083, "relaxation_settled": true, "thickest_mixed_layer_angstrom": 0.0, "contact_atoms": 59, "contact_atoms_over_3.6_angstrom_from_the_semiconductors": 45, "structure_from_the_learned_potential": {"lattice_angstrom": [[0.0, 5.38, 0.0], [-12.424, 0.0, 0.0], [5.187, 0.898, 39.888]], "species": ["Ge", "Ge", "Ge", "Ge", "Ge", "Ge", "Hf", "Hf", "Hf", "Hf", "Hf", "N", "N", "N", "N", "N", "N", "N", "N", "Al", "Al", "Al", "Al", "Al", "Al", "Al", "Al", "N", "N", "N", "N", "N", "N", "N", "N", "Al", "Al", "Al", "Al", "Al", "Al", "Al", "Al", "N", "N", "N", "N", "N", "N", "N", "N", "Al", "Al", "Al", "Al", "Al", "Al", "Al", "Al", "N", "N", "N", "N", "N", "N", "N", "N", "Al", "Al", "Al", "Al", "Al", "Al", "Al", "Al", "N", "N", "N", "N", "N", "N", "N", "N", "Al", "Al", "Al", "Al", "Al", "Al", "Al", "Al", "N", "N", "N", "N", "N", "N", "N", "N", "Al", "Al", "Al", "Al", "Al", "Al", "Al", "Al", "N", "N", "N", "N", "N", "N", "N", "N", "Al", "Al", "Al", "Al", "Al", "Al", "Al", "Al", "N", "N", "N", "N", "N", "N", "N", "N", "Al", "Al", "Al", "Al", "Al", "Al", "Al", "Al", "N", "N", "N", "N", "N", "N", "N", "N", "Al", "Al", "Al", "Al", "Al", "Al", "Al", "Al", "Ge", "Ge", "Ge", "Ge", "Ge", "Ge", "Hf", "Hf", "Hf", "Hf", "Hf", "Hf", "Ge", "Ge", "Ge", "Ge", "Ge", "Ge", "Hf", "Hf", "Hf", "Hf", "Hf", "Hf", "Ge", "Ge", "Ge", "Ge", "Ge", "Ge", "Hf", "Hf", "Hf", "Hf", "Hf", "Hf", "Ge", "Ge", "Ge", "Ge", "Ge", "Ge", "Hf", "Hf", "Hf", "Hf", "Hf", "Hf"], "cartesian_positions_angstrom": [[-3.101, 4.255, -13.891], [-11.357, 4.298, -13.938], [-7.273, 4.285, -13.931], [-9.315, 1.074, -13.644], [-1.112, 0.696, -13.269], [-5.1, 0.681, -13.272], [-5.162, 3.209, -12.442], [-1.038, 3.22, -12.437], [-9.32, 3.513, -12.223], [-7.433, 0.748, -11.86], [-11.198, 0.749, -11.86], [-7.818, 2.568, -10.41], [-10.818, 2.567, -10.409], [-9.319, 5.224, -10.398], [-1.501, 2.81, -10.387], [-4.711, 2.81, -10.387], [-3.107, 0.08, -10.177], [-6.316, 0.019, -10.197], [-12.323, 0.018, -10.2], [-3.106, 1.861, -9.802], [-1.584, 4.596, -9.673], [-4.63, 4.596, -9.674], [-9.317, 1.67, -9.632], [-7.761, 4.345, -9.614], [-10.878, 4.345, -9.614], [-0.059, 1.835, -9.62], [-6.153, 1.837, -9.618], [-3.106, 1.869, -7.849], [-9.318, 1.736, -7.786], [-1.533, 4.504, -7.784], [-4.68, 4.503, -7.785], [-6.211, 1.809, -7.774], [-0.002, 1.808, -7.774], [-7.784, 4.429, -7.768], [-10.853, 4.429, -7.768], [-3.107, 0.05, -7.242], [-1.573, 2.724, -7.17], [-4.64, 2.725, -7.17], [0.001, 5.373, -7.17], [-6.215, 5.373, -7.171], [-9.318, 5.33, -7.135], [-7.768, 2.655, -7.13], [-10.869, 2.655, -7.13], [-9.318, -0.013, -5.27], [-10.866, 2.677, -5.267], [-6.22, 5.38, -5.287], [-7.77, 2.677, -5.267], [-3.106, 5.396, -5.318], [-4.659, 2.697, -5.285], [0.008, 0.0, -5.287], [-1.554, 2.697, -5.285], [-10.877, 4.476, -4.663], [-0.01, 1.791, -4.669], [-7.759, 4.477, -4.663], [-9.318, 1.78, -4.656], [-4.651, 4.493, -4.684], [-6.203, 1.791, -4.669], [-1.562, 4.493, -4.684], [-3.106, 1.796, -4.677], [-10.871, 4.483, -2.781], [0.0, 1.793, -2.781], [-7.765, 4.483, -2.781], [-9.318, 1.793, -2.781], [-4.659, 4.483, -2.781], [-6.212, 1.793, -2.781], [-1.553, 4.483, -2.781], [-3.106, 1.793, -2.781], [-9.318, 0.0, -2.193], [-10.871, 2.69, -2.193], [-6.212, 5.38, -2.193], [-7.765, 2.69, -2.193], [-3.106, 5.38, -2.193], [-4.659, 2.69, -2.193], [0.0, 0.0, -2.193], [-1.553, 2.69, -2.193], [-9.318, 0.0, -0.294], [-10.871, 2.69, -0.294], [-6.212, 5.38, -0.294], [-7.765, 2.69, -0.294], [-3.106, 5.38, -0.294], [-4.659, 2.69, -0.294], [0.0, 0.0, -0.294], [-1.553, 2.69, -0.294], [-10.871, 4.483, 0.294], [0.0, 1.793, 0.294], [-7.765, 4.483, 0.294], [-9.318, 1.793, 0.294], [-4.659, 4.483, 0.294], [-6.212, 1.793, 0.294], [-1.553, 4.483, 0.294], [-3.106, 1.793, 0.294], [-10.871, 4.483, 2.193], [0.0, 1.793, 2.193], [-7.765, 4.483, 2.193], [-9.318, 1.793, 2.193], [-4.659, 4.483, 2.193], [-6.212, 1.793, 2.193], [-1.553, 4.483, 2.193], [-3.106, 1.793, 2.193], [-9.318, 0.0, 2.781], [-10.871, 2.69, 2.781], [-6.212, 5.38, 2.781], [-7.765, 2.69, 2.781], [-3.106, 5.38, 2.781], [-4.659, 2.69, 2.781], [0.0, 0.0, 2.781], [-1.553, 2.69, 2.781], [-9.322, -0.002, 4.69], [-10.876, 2.691, 4.69], [-6.212, 5.383, 4.675], [-7.768, 2.69, 4.688], [-3.102, 5.378, 4.69], [-4.656, 2.69, 4.688], [-0.0, 0.001, 4.706], [-1.548, 2.69, 4.69], [-10.87, 4.478, 5.273], [0.0, 1.798, 5.277], [-7.76, 4.488, 5.25], [-9.325, 1.794, 5.258], [-4.664, 4.488, 5.25], [-6.212, 1.793, 5.253], [-1.554, 4.478, 5.273], [-3.099, 1.794, 5.257], [-7.748, 4.495, 7.156], [-4.674, 4.494, 7.155], [-9.328, 1.793, 7.169], [-3.094, 1.793, 7.168], [-6.211, 1.796, 7.163], [-1.559, 4.473, 7.203], [-10.863, 4.472, 7.204], [-12.423, 1.801, 7.21], [-7.77, 2.701, 7.704], [-4.652, 2.701, 7.705], [-9.292, 5.38, 7.725], [-3.131, 5.38, 7.725], [-12.423, 5.379, 7.736], [-6.211, 0.016, 7.747], [-1.562, 2.68, 7.779], [-10.861, 2.679, 7.779], [-7.787, 2.714, 9.592], [-4.635, 2.714, 9.593], [-9.261, 5.368, 9.639], [-3.161, 5.37, 9.638], [-12.423, 5.376, 9.66], [-6.211, 0.056, 9.716], [-1.574, 2.678, 9.758], [-10.847, 2.678, 9.758], [-10.838, 4.514, 10.176], [-1.586, 4.514, 10.176], [-6.212, 1.886, 10.208], [-9.254, 1.764, 10.274], [-3.168, 1.766, 10.276], [-7.723, 4.468, 10.268], [-4.7, 4.469, 10.267], [-12.424, 1.777, 10.299], [-6.207, 3.298, 12.353], [-1.882, 5.308, 12.605], [-10.527, 5.299, 12.606], [-8.442, 1.509, 12.796], [-3.967, 1.508, 12.8], [-12.412, 1.65, 12.896], [-8.288, 4.192, 13.892], [-4.126, 4.197, 13.891], [-12.421, 4.079, 14.137], [-6.202, 1.537, 14.673], [-10.366, 1.472, 14.94], [-2.043, 1.476, 14.941], [-6.204, 4.398, 15.688], [-10.279, 4.232, 15.82], [-2.138, 4.24, 15.822], [-8.203, 2.582, 16.348], [-12.417, 2.526, 16.512], [-4.201, 2.589, 16.349], [-8.253, 0.021, 17.283], [-12.42, -0.06, 17.306], [-4.154, 0.031, 17.289], [-6.201, 2.733, 18.243], [-10.29, 2.654, 18.277], [-2.116, 2.676, 18.28], [-6.204, 5.309, 19.144], [-10.33, 5.246, 19.132], [-2.071, 5.268, 19.151], [-8.238, 1.583, 19.788], [-12.422, 1.561, 19.775], [-4.161, 1.602, 19.796], [-8.275, 4.169, 20.663], [-12.401, 4.149, 20.661], [-4.142, 4.186, 20.671], [-6.198, 1.496, 21.655], [-10.338, 1.423, 21.612], [-2.069, 1.481, 21.636], [-6.218, 4.294, 22.518], [-10.343, 4.244, 22.543], [-2.044, 4.28, 22.508], [-8.336, 2.566, 23.116], [-12.35, 2.553, 23.108], [-4.123, 2.63, 23.169], [-8.288, 0.004, 24.088], [-12.4, -0.005, 24.085], [-4.123, 0.012, 24.054], [-6.325, 2.688, 24.927], [-10.344, 2.613, 25.032], [-1.928, 2.679, 24.926]]}, "structure_relaxed_in_r2scan": {"lattice_angstrom": [[0.0, 5.38, 0.0], [-12.424, 0.0, 0.0], [5.179, 0.917, 39.876]], "species": ["Ge", "Ge", "Ge", "Ge", "Ge", "Ge", "Hf", "Hf", "Hf", "Hf", "Hf", "N", "N", "N", "N", "N", "N", "N", "N", "Al", "Al", "Al", "Al", "Al", "Al", "Al", "Al", "N", "N", "N", "N", "N", "N", "N", "N", "Al", "Al", "Al", "Al", "Al", "Al", "Al", "Al", "N", "N", "N", "N", "N", "N", "N", "N", "Al", "Al", "Al", "Al", "Al", "Al", "Al", "Al", "N", "N", "N", "N", "N", "N", "N", "N", "Al", "Al", "Al", "Al", "Al", "Al", "Al", "Al", "N", "N", "N", "N", "N", "N", "N", "N", "Al", "Al", "Al", "Al", "Al", "Al", "Al", "Al", "N", "N", "N", "N", "N", "N", "N", "N", "Al", "Al", "Al", "Al", "Al", "Al", "Al", "Al", "N", "N", "N", "N", "N", "N", "N", "N", "Al", "Al", "Al", "Al", "Al", "Al", "Al", "Al", "N", "N", "N", "N", "N", "N", "N", "N", "Al", "Al", "Al", "Al", "Al", "Al", "Al", "Al", "N", "N", "N", "N", "N", "N", "N", "N", "Al", "Al", "Al", "Al", "Al", "Al", "Al", "Al", "Ge", "Ge", "Ge", "Ge", "Ge", "Ge", "Hf", "Hf", "Hf", "Hf", "Hf", "Hf", "Ge", "Ge", "Ge", "Ge", "Ge", "Ge", "Hf", "Hf", "Hf", "Hf", "Hf", "Hf", "Ge", "Ge", "Ge", "Ge", "Ge", "Ge", "Hf", "Hf", "Hf", "Hf", "Hf", "Hf", "Ge", "Ge", "Ge", "Ge", "Ge", "Ge", "Hf", "Hf", "Hf", "Hf", "Hf", "Hf"], "cartesian_positions_angstrom": [[-3.105, 4.15, -13.944], [-11.44, 4.207, -13.921], [-7.196, 4.205, -13.923], [-9.319, 1.062, -13.627], [-1.162, 0.495, -13.265], [-5.049, 0.497, -13.267], [-5.094, 3.06, -12.442], [-1.117, 3.062, -12.441], [-9.317, 3.601, -12.19], [-7.4, 0.739, -11.868], [-11.231, 0.74, -11.863], [-7.824, 2.587, -10.348], [-10.811, 2.587, -10.345], [-9.318, 5.255, -10.324], [-1.504, 2.791, -10.349], [-4.708, 2.791, -10.35], [-3.106, 0.078, -10.108], [-6.313, 0.03, -10.144], [-12.322, 0.031, -10.144], [-3.106, 1.861, -9.777], [-1.568, 4.591, -9.684], [-4.644, 4.591, -9.686], [-9.317, 1.68, -9.626], [-7.768, 4.363, -9.611], [-10.867, 4.362, -9.61], [-0.04, 1.843, -9.611], [-6.172, 1.843, -9.612], [-3.106, 1.871, -7.808], [-9.317, 1.739, -7.751], [-1.53, 4.5, -7.765], [-4.682, 4.5, -7.766], [-6.209, 1.813, -7.744], [-0.003, 1.813, -7.743], [-7.784, 4.433, -7.739], [-10.852, 4.433, -7.738], [-3.106, 0.045, -7.267], [-1.569, 2.726, -7.166], [-4.643, 2.726, -7.167], [0.004, 5.374, -7.181], [-6.216, 5.375, -7.182], [-9.318, 5.334, -7.136], [-7.768, 2.658, -7.132], [-10.867, 2.658, -7.132], [-9.318, -0.012, -5.257], [-10.865, 2.678, -5.254], [-6.221, 5.381, -5.278], [-7.77, 2.678, -5.254], [-3.106, 5.395, -5.312], [-4.66, 2.696, -5.268], [0.009, 0.002, -5.278], [-1.552, 2.696, -5.268], [-10.876, 4.477, -4.672], [-0.008, 1.791, -4.677], [-7.759, 4.477, -4.672], [-9.318, 1.781, -4.663], [-4.65, 4.495, -4.696], [-6.204, 1.791, -4.677], [-1.562, 4.495, -4.696], [-3.106, 1.794, -4.688], [-10.871, 4.483, -2.781], [0.0, 1.793, -2.781], [-7.765, 4.483, -2.781], [-9.318, 1.793, -2.781], [-4.659, 4.483, -2.781], [-6.212, 1.793, -2.781], [-1.553, 4.483, -2.781], [-3.106, 1.793, -2.781], [-9.318, 0.0, -2.193], [-10.871, 2.69, -2.193], [-6.212, 5.38, -2.193], [-7.765, 2.69, -2.193], [-3.106, 5.38, -2.193], [-4.659, 2.69, -2.193], [0.0, 0.0, -2.193], [-1.553, 2.69, -2.193], [-9.318, 0.0, -0.294], [-10.871, 2.69, -0.294], [-6.212, 5.38, -0.294], [-7.765, 2.69, -0.294], [-3.106, 5.38, -0.294], [-4.659, 2.69, -0.294], [0.0, 0.0, -0.294], [-1.553, 2.69, -0.294], [-10.871, 4.483, 0.294], [0.0, 1.793, 0.294], [-7.765, 4.483, 0.294], [-9.318, 1.793, 0.294], [-4.659, 4.483, 0.294], [-6.212, 1.793, 0.294], [-1.553, 4.483, 0.294], [-3.106, 1.793, 0.294], [-10.871, 4.483, 2.193], [0.0, 1.793, 2.193], [-7.765, 4.483, 2.193], [-9.318, 1.793, 2.193], [-4.659, 4.483, 2.193], [-6.212, 1.793, 2.193], [-1.553, 4.483, 2.193], [-3.106, 1.793, 2.193], [-9.318, 0.0, 2.781], [-10.871, 2.69, 2.781], [-6.212, 5.38, 2.781], [-7.765, 2.69, 2.781], [-3.106, 5.38, 2.781], [-4.659, 2.69, 2.781], [0.0, 0.0, 2.781], [-1.553, 2.69, 2.781], [-9.321, -0.001, 4.68], [-10.875, 2.691, 4.679], [-6.212, 5.384, 4.665], [-7.767, 2.69, 4.678], [-3.103, 5.379, 4.68], [-4.656, 2.69, 4.678], [-0.0, 0.002, 4.694], [-1.549, 2.691, 4.68], [-10.869, 4.479, 5.281], [0.0, 1.8, 5.286], [-7.758, 4.488, 5.261], [-9.324, 1.795, 5.267], [-4.666, 4.488, 5.261], [-6.212, 1.792, 5.264], [-1.554, 4.479, 5.28], [-3.1, 1.795, 5.267], [-7.747, 4.494, 7.15], [-4.677, 4.494, 7.15], [-9.328, 1.794, 7.162], [-3.096, 1.794, 7.162], [-6.212, 1.795, 7.156], [-1.56, 4.474, 7.189], [-10.864, 4.474, 7.189], [-12.423, 1.804, 7.198], [-7.768, 2.701, 7.728], [-4.656, 2.701, 7.728], [-9.292, 5.379, 7.745], [-3.131, 5.379, 7.745], [-12.424, 5.38, 7.752], [-6.212, 0.016, 7.783], [-1.562, 2.682, 7.803], [-10.861, 2.682, 7.803], [-7.78, 2.717, 9.596], [-4.644, 2.716, 9.595], [-9.265, 5.37, 9.629], [-3.159, 5.37, 9.629], [-12.424, 5.377, 9.642], [-6.212, 0.056, 9.718], [-1.574, 2.68, 9.75], [-10.849, 2.68, 9.75], [-10.84, 4.52, 10.199], [-1.583, 4.521, 10.2], [-6.212, 1.884, 10.253], [-9.246, 1.768, 10.289], [-3.178, 1.769, 10.288], [-7.73, 4.47, 10.306], [-4.695, 4.47, 10.304], [-12.424, 1.775, 10.329], [-6.209, 3.32, 12.351], [-1.861, 5.254, 12.581], [-10.556, 5.252, 12.579], [-8.489, 1.439, 12.746], [-3.929, 1.442, 12.745], [-12.42, 1.625, 12.903], [-8.35, 4.137, 13.854], [-4.066, 4.138, 13.855], [-12.422, 4.064, 14.107], [-6.207, 1.437, 14.584], [-10.359, 1.424, 14.938], [-2.059, 1.434, 14.939], [-6.207, 4.282, 15.636], [-10.307, 4.179, 15.801], [-2.113, 4.19, 15.804], [-8.191, 2.524, 16.312], [-12.422, 2.518, 16.478], [-4.222, 2.529, 16.314], [-8.25, -0.051, 17.245], [-12.426, -0.086, 17.289], [-4.164, -0.04, 17.251], [-6.204, 2.672, 18.214], [-10.3, 2.606, 18.242], [-2.12, 2.625, 18.248], [-6.205, 5.254, 19.113], [-10.329, 5.206, 19.107], [-2.095, 5.228, 19.127], [-8.247, 1.545, 19.749], [-12.432, 1.537, 19.744], [-4.159, 1.564, 19.775], [-8.263, 4.142, 20.631], [-12.427, 4.136, 20.628], [-4.153, 4.161, 20.661], [-6.204, 1.463, 21.631], [-10.344, 1.415, 21.568], [-2.079, 1.459, 21.622], [-6.215, 4.253, 22.518], [-10.347, 4.203, 22.474], [-2.069, 4.247, 22.506], [-8.333, 2.506, 23.084], [-12.368, 2.502, 23.077], [-4.142, 2.556, 23.172], [-8.32, -0.078, 24.037], [-12.384, -0.084, 24.03], [-4.139, -0.052, 24.1], [-6.371, 2.621, 24.918], [-10.351, 2.546, 24.969], [-1.91, 2.619, 24.91]]}}, {"contact_face": "(001)", "contact_strains_percent": [5.1, 2.2], "area_angstrom2": 58.5, "formula": "Al63Ge24Hf26N63", "electron_barrier_eV": 2.32, "hole_barrier_eV": 3.29, "interface_energy_J_per_m2": 2.22, "rough_electron_barrier_at_the_opposite_face_eV": 2.13, "k_mesh": [4, 4, 1], "largest_force_eV_per_angstrom": 0.113, "relaxation_settled": true, "thickest_mixed_layer_angstrom": 0.0, "contact_atoms": 50, "contact_atoms_over_3.6_angstrom_from_the_semiconductors": 36, "structure_from_the_learned_potential": {"lattice_angstrom": [[-1.553, 8.069, 0.0], [-6.212, -5.38, 0.0], [0.914, 2.629, 39.664]], "species": ["Hf", "Hf", "Ge", "Ge", "Ge", "Ge", "Hf", "Hf", "Hf", "Hf", "N", "N", "N", "N", "N", "N", "N", "Al", "Al", "Al", "Al", "Al", "Al", "Al", "N", "N", "N", "N", "N", "N", "N", "Al", "Al", "Al", "Al", "Al", "Al", "Al", "N", "N", "N", "N", "N", "N", "N", "Al", "Al", "Al", "Al", "Al", "Al", "Al", "N", "N", "N", "N", "N", "N", "N", "Al", "Al", "Al", "Al", "Al", "Al", "Al", "N", "N", "N", "N", "N", "N", "N", "Al", "Al", "Al", "Al", "Al", "Al", "Al", "N", "N", "N", "N", "N", "N", "N", "Al", "Al", "Al", "Al", "Al", "Al", "Al", "N", "N", "N", "N", "N", "N", "N", "Al", "Al", "Al", "Al", "Al", "Al", "Al", "N", "N", "N", "N", "N", "N", "N", "Al", "Al", "Al", "Al", "Al", "Al", "Al", "N", "N", "N", "N", "N", "N", "N", "Al", "Al", "Al", "Al", "Al", "Al", "Al", "Ge", "Ge", "Hf", "Hf", "Ge", "Ge", "Hf", "Hf", "Hf", "Hf", "Ge", "Ge", "Ge", "Ge", "Hf", "Hf", "Hf", "Hf", "Ge", "Ge", "Ge", "Ge", "Hf", "Hf", "Hf", "Hf", "Ge", "Ge", "Ge", "Ge", "Hf", "Hf", "Hf", "Hf", "Ge", "Ge", "Ge", "Ge", "Hf", "Hf"], "cartesian_positions_angstrom": [[-4.84, 2.118, -14.313], [-4.007, -1.973, -14.178], [-5.781, -4.351, -14.069], [-6.314, -0.4, -13.783], [-2.667, 0.251, -13.236], [-3.703, 4.367, -13.098], [-1.561, 2.694, -12.727], [-2.062, 6.597, -12.53], [-6.072, 3.63, -11.788], [-4.748, 0.71, -11.658], [-1.562, 2.707, -10.486], [-7.741, 2.677, -10.43], [-3.006, 5.508, -10.36], [-4.744, 2.61, -10.306], [-4.625, -2.842, -10.272], [-6.13, -0.015, -10.233], [-3.25, 0.041, -10.175], [-1.534, 4.51, -9.766], [-1.609, -0.826, -9.716], [-6.278, -3.585, -9.697], [-4.507, 4.536, -9.674], [-3.081, 1.839, -9.654], [-4.65, -1.062, -9.555], [-6.305, 1.757, -9.533], [-1.547, 4.475, -7.847], [-6.235, -3.594, -7.821], [-1.554, -0.87, -7.815], [-4.623, 4.482, -7.806], [-3.098, 1.822, -7.789], [-4.668, -0.943, -7.719], [-6.231, 1.793, -7.713], [-3.081, 5.397, -7.191], [-3.11, 0.007, -7.178], [-1.553, 2.708, -7.163], [-4.651, 2.698, -7.156], [-4.654, -2.732, -7.156], [-6.223, -0.025, -7.148], [-0.028, 0.01, -7.141], [-4.657, -2.709, -5.281], [-6.218, -0.006, -5.274], [-3.107, 0.003, -5.291], [-4.656, 2.691, -5.28], [-0.008, 0.005, -5.272], [-1.55, 2.695, -5.286], [-3.101, 5.384, -5.301], [-6.214, -3.586, -4.661], [-1.556, 4.485, -4.664], [-4.658, -0.903, -4.677], [-6.213, 1.793, -4.671], [-1.559, -0.896, -4.669], [-3.104, 1.792, -4.67], [-4.651, 4.482, -4.669], [-6.212, -3.586, -2.781], [-1.553, 4.483, -2.781], [-4.659, -0.897, -2.781], [-6.212, 1.793, -2.781], [-1.553, -0.897, -2.781], [-3.106, 1.793, -2.781], [-4.659, 4.483, -2.781], [-4.659, -2.69, -2.193], [-6.212, 0.0, -2.193], [-3.106, 0.0, -2.193], [-4.659, 2.69, -2.193], [0.0, 0.0, -2.193], [-1.553, 2.69, -2.193], [-3.106, 5.38, -2.193], [-4.659, -2.69, -0.294], [-6.212, 0.0, -0.294], [-3.106, 0.0, -0.294], [-4.659, 2.69, -0.294], [0.0, 0.0, -0.294], [-1.553, 2.69, -0.294], [-3.106, 5.38, -0.294], [-6.212, -3.586, 0.294], [-1.553, 4.483, 0.294], [-4.659, -0.897, 0.294], [-6.212, 1.793, 0.294], [-1.553, -0.897, 0.294], [-3.106, 1.793, 0.294], [-4.659, 4.483, 0.294], [-6.212, -3.586, 2.193], [-1.553, 4.483, 2.193], [-4.659, -0.897, 2.193], [-6.212, 1.793, 2.193], [-1.553, -0.897, 2.193], [-3.106, 1.793, 2.193], [-4.659, 4.483, 2.193], [-4.659, -2.69, 2.781], [-6.212, 0.0, 2.781], [-3.106, 0.0, 2.781], [-4.659, 2.69, 2.781], [0.0, 0.0, 2.781], [-1.553, 2.69, 2.781], [-3.106, 5.38, 2.781], [-4.659, -2.692, 4.692], [-6.211, 0.008, 4.694], [-3.11, 0.004, 4.698], [-4.661, 2.691, 4.693], [0.01, 0.0, 4.687], [-1.551, 2.684, 4.696], [-3.112, 5.377, 4.695], [-6.206, -3.592, 5.263], [-1.55, 4.483, 5.246], [-4.665, -0.902, 5.256], [-6.208, 1.799, 5.274], [-1.545, -0.89, 5.241], [-3.113, 1.8, 5.262], [-4.666, 4.478, 5.266], [-1.536, -0.882, 7.142], [-1.547, 4.485, 7.153], [-4.672, -0.91, 7.175], [-6.202, -3.596, 7.186], [-3.118, 1.808, 7.196], [-4.668, 4.471, 7.201], [-6.202, 1.806, 7.214], [-3.103, -0.012, 7.677], [-3.102, 5.395, 7.679], [-1.539, 2.695, 7.705], [-6.22, 0.004, 7.727], [-4.662, -2.695, 7.757], [-0.002, -0.0, 7.767], [-4.66, 2.694, 7.788], [-3.116, -0.025, 9.557], [-3.09, 5.414, 9.559], [-1.523, 2.697, 9.624], [-6.246, 0.004, 9.663], [-4.662, -2.697, 9.724], [-0.006, 0.001, 9.732], [-4.644, 2.683, 9.859], [-3.021, 1.724, 10.184], [-1.59, 4.48, 10.179], [-4.674, -0.858, 10.196], [-1.601, -0.898, 10.271], [-4.594, 4.557, 10.286], [-6.225, -3.583, 10.304], [-6.253, 1.751, 10.344], [-2.136, 0.898, 12.509], [-2.871, 4.834, 12.504], [-4.429, 2.588, 12.621], [-3.579, -1.689, 12.756], [-5.663, 0.118, 12.806], [-5.143, -3.944, 13.111], [-1.743, 7.114, 13.597], [-0.95, 3.225, 13.637], [-3.222, 0.669, 15.017], [-3.942, 4.672, 15.061], [-5.476, 2.284, 15.145], [-4.704, -1.703, 15.207], [-1.951, 2.95, 16.122], [-2.76, 7.042, 16.099], [-6.685, -0.01, 16.164], [-5.867, -4.061, 16.149], [-3.69, -1.546, 17.689], [-4.477, 2.504, 17.676], [-2.197, 0.843, 17.761], [-2.953, 4.88, 17.75], [-5.706, 0.17, 18.689], [-4.933, -3.872, 18.697], [-0.97, 3.169, 18.821], [-1.752, 7.204, 18.829], [-3.164, 0.65, 20.266], [-3.938, 4.696, 20.241], [-4.645, -1.73, 20.387], [-5.412, 2.317, 20.407], [-1.941, 2.981, 21.304], [-2.701, 7.026, 21.341], [-6.621, -0.017, 21.43], [-5.854, -4.046, 21.453], [-3.72, -1.55, 22.906], [-4.467, 2.479, 22.938], [-2.189, 0.816, 22.974], [-2.955, 4.877, 22.894], [-5.684, 0.21, 23.976], [-4.89, -3.921, 24.009], [-0.936, 3.169, 23.933], [-1.743, 7.18, 24.072]]}, "structure_relaxed_in_r2scan": {"lattice_angstrom": [[-1.553, 8.069, 0.0], [-6.212, -5.38, 0.0], [1.073, 2.573, 39.671]], "species": ["Hf", "Hf", "Ge", "Ge", "Ge", "Ge", "Hf", "Hf", "Hf", "Hf", "N", "N", "N", "N", "N", "N", "N", "Al", "Al", "Al", "Al", "Al", "Al", "Al", "N", "N", "N", "N", "N", "N", "N", "Al", "Al", "Al", "Al", "Al", "Al", "Al", "N", "N", "N", "N", "N", "N", "N", "Al", "Al", "Al", "Al", "Al", "Al", "Al", "N", "N", "N", "N", "N", "N", "N", "Al", "Al", "Al", "Al", "Al", "Al", "Al", "N", "N", "N", "N", "N", "N", "N", "Al", "Al", "Al", "Al", "Al", "Al", "Al", "N", "N", "N", "N", "N", "N", "N", "Al", "Al", "Al", "Al", "Al", "Al", "Al", "N", "N", "N", "N", "N", "N", "N", "Al", "Al", "Al", "Al", "Al", "Al", "Al", "N", "N", "N", "N", "N", "N", "N", "Al", "Al", "Al", "Al", "Al", "Al", "Al", "N", "N", "N", "N", "N", "N", "N", "Al", "Al", "Al", "Al", "Al", "Al", "Al", "Ge", "Ge", "Hf", "Hf", "Ge", "Ge", "Hf", "Hf", "Hf", "Hf", "Ge", "Ge", "Ge", "Ge", "Hf", "Hf", "Hf", "Hf", "Ge", "Ge", "Ge", "Ge", "Hf", "Hf", "Hf", "Hf", "Ge", "Ge", "Ge", "Ge", "Hf", "Hf", "Hf", "Hf", "Ge", "Ge", "Ge", "Ge", "Hf", "Hf"], "cartesian_positions_angstrom": [[-4.937, 2.105, -14.273], [-4.058, -1.971, -14.115], [-5.799, -4.352, -14.023], [-6.365, -0.41, -13.743], [-2.696, 0.269, -13.243], [-3.726, 4.365, -13.1], [-1.575, 2.702, -12.723], [-2.086, 6.649, -12.565], [-6.036, 3.61, -11.789], [-4.781, 0.662, -11.677], [-1.562, 2.708, -10.449], [-7.737, 2.683, -10.41], [-3.007, 5.506, -10.266], [-4.73, 2.631, -10.253], [-4.62, -2.838, -10.198], [-6.127, -0.015, -10.189], [-3.242, 0.037, -10.118], [-1.532, 4.508, -9.76], [-1.607, -0.819, -9.706], [-6.27, -3.58, -9.698], [-4.511, 4.536, -9.657], [-3.085, 1.836, -9.659], [-4.639, -1.062, -9.548], [-6.292, 1.763, -9.542], [-1.544, 4.474, -7.809], [-6.238, -3.597, -7.789], [-1.549, -0.868, -7.78], [-4.622, 4.483, -7.764], [-3.099, 1.826, -7.762], [-4.668, -0.939, -7.687], [-6.232, 1.796, -7.696], [-3.078, 5.398, -7.195], [-3.108, 0.011, -7.195], [-1.553, 2.707, -7.165], [-4.649, 2.7, -7.163], [-4.655, -2.734, -7.168], [-6.222, -0.025, -7.158], [-0.028, 0.012, -7.143], [-4.659, -2.709, -5.271], [-6.216, -0.004, -5.264], [-3.108, 0.005, -5.283], [-4.657, 2.688, -5.269], [-0.006, 0.006, -5.258], [-1.549, 2.695, -5.27], [-3.099, 5.386, -5.282], [-6.213, -3.584, -4.67], [-1.555, 4.487, -4.676], [-4.656, -0.904, -4.691], [-6.213, 1.793, -4.681], [-1.56, -0.894, -4.682], [-3.104, 1.792, -4.681], [-4.651, 4.482, -4.683], [-6.212, -3.586, -2.781], [-1.553, 4.483, -2.781], [-4.659, -0.897, -2.781], [-6.212, 1.793, -2.781], [-1.553, -0.897, -2.781], [-3.106, 1.793, -2.781], [-4.659, 4.483, -2.781], [-4.659, -2.69, -2.193], [-6.212, 0.0, -2.193], [-3.106, 0.0, -2.193], [-4.659, 2.69, -2.193], [0.0, 0.0, -2.193], [-1.553, 2.69, -2.193], [-3.106, 5.38, -2.193], [-4.659, -2.69, -0.294], [-6.212, 0.0, -0.294], [-3.106, 0.0, -0.294], [-4.659, 2.69, -0.294], [0.0, 0.0, -0.294], [-1.553, 2.69, -0.294], [-3.106, 5.38, -0.294], [-6.212, -3.586, 0.294], [-1.553, 4.483, 0.294], [-4.659, -0.897, 0.294], [-6.212, 1.793, 0.294], [-1.553, -0.897, 0.294], [-3.106, 1.793, 0.294], [-4.659, 4.483, 0.294], [-6.212, -3.586, 2.193], [-1.553, 4.483, 2.193], [-4.659, -0.897, 2.193], [-6.212, 1.793, 2.193], [-1.553, -0.897, 2.193], [-3.106, 1.793, 2.193], [-4.659, 4.483, 2.193], [-4.659, -2.69, 2.781], [-6.212, 0.0, 2.781], [-3.106, 0.0, 2.781], [-4.659, 2.69, 2.781], [0.0, 0.0, 2.781], [-1.553, 2.69, 2.781], [-3.106, 5.38, 2.781], [-4.661, -2.693, 4.68], [-6.214, 0.01, 4.679], [-3.109, 0.006, 4.684], [-4.666, 2.688, 4.68], [0.009, -0.005, 4.676], [-1.555, 2.688, 4.681], [-3.11, 5.375, 4.681], [-6.216, -3.596, 5.267], [-1.547, 4.485, 5.266], [-4.669, -0.898, 5.262], [-6.209, 1.796, 5.298], [-1.547, -0.894, 5.254], [-3.116, 1.805, 5.275], [-4.664, 4.474, 5.274], [-1.544, -0.888, 7.135], [-1.54, 4.486, 7.16], [-4.676, -0.906, 7.149], [-6.222, -3.608, 7.159], [-3.126, 1.818, 7.183], [-4.665, 4.469, 7.178], [-6.206, 1.8, 7.229], [-3.112, -0.008, 7.694], [-3.104, 5.39, 7.713], [-1.544, 2.693, 7.74], [-6.207, -0.006, 7.796], [-4.676, -2.701, 7.743], [-0.016, -0.005, 7.804], [-4.664, 2.702, 7.834], [-3.125, -0.005, 9.539], [-3.092, 5.403, 9.572], [-1.534, 2.697, 9.639], [-6.211, -0.014, 9.722], [-4.701, -2.727, 9.615], [-0.031, -0.011, 9.741], [-4.65, 2.705, 9.882], [-3.026, 1.721, 10.213], [-1.588, 4.481, 10.235], [-4.613, -0.931, 10.284], [-1.641, -0.909, 10.316], [-4.644, 4.619, 10.317], [-6.224, -3.58, 10.308], [-6.265, 1.76, 10.37], [-2.155, 0.921, 12.552], [-2.805, 4.853, 12.544], [-4.424, 2.643, 12.654], [-3.486, -1.672, 12.826], [-5.574, 0.137, 13.055], [-5.085, -3.901, 13.026], [-1.666, 7.146, 13.567], [-0.872, 3.225, 13.619], [-3.106, 0.677, 15.102], [-3.866, 4.662, 15.132], [-5.376, 2.287, 15.182], [-4.614, -1.708, 15.28], [-1.857, 2.976, 16.125], [-2.653, 7.033, 16.093], [-6.613, -0.012, 16.208], [-5.804, -4.073, 16.163], [-3.579, -1.551, 17.747], [-4.364, 2.465, 17.712], [-2.115, 0.818, 17.83], [-2.889, 4.856, 17.82], [-5.622, 0.144, 18.728], [-4.832, -3.895, 18.711], [-0.865, 3.146, 18.803], [-1.658, 7.195, 18.805], [-3.113, 0.645, 20.348], [-3.878, 4.686, 20.318], [-4.576, -1.736, 20.43], [-5.346, 2.318, 20.444], [-1.856, 2.98, 21.293], [-2.622, 7.01, 21.322], [-6.555, -0.021, 21.432], [-5.796, -4.061, 21.442], [-3.621, -1.57, 22.95], [-4.373, 2.475, 22.979], [-2.095, 0.798, 23.034], [-2.853, 4.85, 22.954], [-5.59, 0.177, 23.981], [-4.842, -3.947, 24.031], [-0.817, 3.156, 23.934], [-1.651, 7.132, 24.064]]}}], "notes_on_the_results": {"notes": ["the search could add or remove atoms at the chemical potentials given, as if from a reservoir, and the interface energy includes what that gained; had the two crystals been their only source, with pure elements left over, the same cells would give 2.29 J/m², or less if those elements reacted in turn"]}, "run_times": ["structure search with the learned potential PET-MAD, 2 runs (176 to 203 atoms): 781 to 1,277 s each on 16 vCPUs (AMD EPYC).", "r²SCAN relaxation in our DFT code, 2 runs (176 to 203 atoms): 271 to 1,896 s each on 16 vCPUs (AMD EPYC).", "r²SCAN single point in our DFT code (203 atoms): 885 s on 16 vCPUs (AMD EPYC).", "r²SCAN single point in our DFT code (176 atoms): 289 s on 16 vCPUs (AMD EPYC)."]}